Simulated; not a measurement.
{"formula": "YPS4", "space_group": "I4_1/acd", "property": "doping limits", "method": {"name": "r²SCAN supercells of the charged native defects, at one k-point, corrected for their size, and set against HSE06's band edges", "program": "VASP 6.6.1, with our DFT code for the band edges and the permittivity, and pydefect 0.10.1 for the correction", "known_error": "Where two crystals' limits differed by 0.75 eV or more, the one with the lower value had reached the higher measured carrier density in 26 of 26 p-type pairs, mostly against three oxides, and 36 of 47 n-type ones, and in wide gaps the limits can be too hopeful by 0.7 eV or more."}, "notes": ["The limits are from vacancies of Y, P and S; the vacancy of a whole PS₄ ion; interstitial Y, P and S; the antisites S on Y, S on P, Y on S, P on Y, Y on P and P on S. Net charges are in brackets, with any spin. With its electrons paired, each is taken at its usual charges, or, if it has none, at growing charges of both signs, up to one that is too great for it, and beyond 4 only as far as its ions' full charges lead. Unpaired electrons are tried where one of those states has a level for them. A listed state needn't be the defect's stable one anywhere in the gap, and at a high charge may include carriers that the host traps beside it. No molecular ion was calculated as an interstitial. The supercell has 48 atoms, and its images lie 10.7 Å apart. There, at one mean-value k-point, away from Γ, VASP relaxed 80 defect structures with PBEsol, and then, with r²SCAN, each defect's best at each charge that it held. A relaxation stops, often at its first step in the second functional, once it is predicted to gain under 4 meV more in the first or 8 meV in the second, and that gain is counted. One that runs out of steps may have up to 50 meV left. The size correction (after Kumagai and Oba) uses a static permittivity of 10.3 to 11.8 by axis.", "A limit is the Fermi level at which the first of these native defects costs nothing, and says nothing of whether a dopant dissolves or is shallow.", "The remaining notes are on the crystal's structure and ground state.", "The gap in r²SCAN is typically 20 to 30% too narrow, by our tests."], "caution": "Some of these results are doubtful; see the notes after them.", "structure": {"origin_choice": 2, "cell": {"a": 10.74, "c": 19.095}, "sites": [["Y", "8a", 0, 0.25, 0.375], ["Y", "8b", 0, 0.25, 0.125], ["P", "16e", 0.0377, 0, 0.25], ["S", "32g", 0.0661, 0.0043, 0.8391], ["S", "32g", 0.0882, 0.1133, 0.0034]], "relaxed_in": "r²SCAN", "starting_structure": "a measured one from the Crystallography Open Database"}, "values": {"host_band_gap_eV": 3.21, "p_type_limit_above_valence_band_eV": null, "n_type_limit_below_conduction_band_eV": 0.64, "growth_for_these_limits": "the best for each doping"}, "ground_state": {"method": "r²SCAN", "program": "our DFT code", "energy_above_hull_meV_per_atom": 0, "magnetic_order": "none"}, "notes_on_the_results": {"notes": ["Aligned by the mean electrostatic potential, HSE06's valence-band top lies 0.41 eV below r²SCAN's, and its conduction-band bottom 0.23 eV above r²SCAN's, whose gap is 2.57 eV with the supercell's settings. The chemical potentials are bounded by the crystal's competing phases, calculated in our DFT code with r²SCAN at 0 K. Any lower form of its own formula is ignored.", "p-type limit: not settled, since the whole cell rearranged around one form of Y on S (5+), which might pin first. The structures that did settle put it at 0.20 eV or more, counted from the valence-band top into the gap. With the Fermi level at that value, the S vacancy (2+) and interstitial Y (3+) cost nothing. This is with chemical potentials, counted from the elements at 0 K, of −6.54 eV for Y, −0.80 eV for P and 0.00 eV for S, in equilibrium with elemental S.", "In that growth, with the Fermi level at the valence-band top, the formation energies, in the order in which the donors would pin it, are −0.41 eV for the S vacancy (2+), −0.61 eV for interstitial Y (3+), 0.46 eV for interstitial P (5+), 0.36 eV for P on Y (2+), 1.32 eV for Y on S (5+), 0.94 eV for S on Y (3+), 1.28 eV for Y on S (4+, spin 1/2), 0.34 eV for the S vacancy (+, spin 1/2), 1.09 eV for Y on S (3+), 1.21 eV for S on Y (2+, spin 1/2), 1.39 eV for interstitial Y (2+, spin 1/2), 0.98 eV for S on P (+), 2.15 eV for Y on S (2+, spin 1/2), 1.18 eV for P on Y (+, spin 1/2), 1.54 eV for S on Y (+) and 3.15 eV for Y on S (+). Where a defect costs more at a greater charge, by these energies it never takes that charge with the Fermi level in the gap. For the PS₄ vacancy (3+) there is only a rough estimate from PBEsol, by which it would pin the Fermi level later. Around the S vacancy (2+), its nearest P (at first 2.04 Å away) moves about 0.45 Å outwards.", "n-type limit: 0.64 eV, counted from the conduction-band bottom into the gap. With the Fermi level there, the Y vacancy (3−) costs nothing. This is in the growth that favours n-type doping most, with chemical potentials, counted from the elements at 0 K, of −5.23 eV for Y, 0.00 eV for P and −0.53 eV for S, in equilibrium with elemental P and solid Y₂S₃ (structure by analogy). The limit depends on how stable solid Y₂S₃ really is, for which only a predicted structure was used.", "In that growth, with the Fermi level at the conduction-band bottom, the formation energies, in the order in which the acceptors would pin it, are −1.92 eV for the Y vacancy (3−), −0.47 eV for S on Y (3−), −0.21 eV for the Y vacancy (2−, spin 1/2), 0.00 eV for S on Y (5−), 0.11 eV for P on S (−), 0.28 eV for the S vacancy (2−), 0.47 eV for interstitial S (2−), 0.76 eV for Y on P (2−), 0.91 eV for S on Y (2−, spin 1/2), 0.73 eV for the S vacancy (−, spin 1/2), 1.40 eV for S on Y (−), 1.51 eV for interstitial S (−, spin 1/2) and 2.42 eV for Y on P (−, spin 1/2). Where a defect costs more at a greater charge, by these energies it never takes that charge with the Fermi level in the gap. For a lower form of the S vacancy (2−), the P vacancy (5−), a lower form of S on Y (5−), Y on S (−) and Y on S (3−) there is only a rough estimate from PBEsol, by which each would pin the Fermi level later. Around the Y vacancy (3−), its 8 nearest S (at first 2.82 to 3.01 Å away) move by up to 0.3 Å outwards.", "HSE06 often falls short in a gap this wide. DD-RSH-CAM, a hybrid whose exact exchange follows the crystal's screening in r²SCAN, puts the band edges 3.7 eV apart, by our DFT code and without spin–orbit coupling. With its edges in place of HSE06's, the same defects would give an n-type limit of 0.93 eV. In our tests on four oxides and nitrides, published n-type limits lay within about 0.2 eV of DD-RSH-CAM's, and three p-type ones between the two hybrids'.", "Interstitial P (4+) is left out, since it doesn't hold that charge here, and takes electrons from the valence band or from distant atoms. S on Y (4−) is left out, since it doesn't hold that charge here, and gives electrons to the conduction band or to distant atoms. Whether a defect holds a charge was tested only in PBEsol or r²SCAN, so a state that is left out might be held with the Fermi level between r²SCAN's band edge and HSE06's.", "The remaining notes are on the crystal's structure and ground state.", "Only estimates put some other structures of this formula higher, so one may still be lower. They rest on stored DFT results in our DFT code's r²SCAN+rVV10, shifted by a fit to the scale of our DFT code's r²SCAN. Only the shift depends on structures that a learned potential relaxed."]}, "run_times": {"this_property": ["Our DFT code, r²SCAN single point (48 atoms, 16 k-points): 24 s on 4 vCPUs (Intel Xeon).", "Our DFT code, HSE06 single point with band energies (48 atoms, 2×2×2 k-mesh, bands at 2 k-points): 3.5 min on 32 vCPUs (Intel Xeon).", "Our DFT code, r²SCAN single point with band energies (48 atoms, 16 k-points, bands at 4 k-points): 15 s on 16 vCPUs (Intel Xeon).", "Our DFT code, r²SCAN DFPT Γ-point phonons, permittivity and Born charges with their ground state (48 atoms, 16 k-points, further k-points of its own for the field's response): 2.5 min on 16 vCPUs (AMD EPYC).", "pydefect, finite-size charge corrections, 110 runs: 2 to 3 s each on 4 vCPUs, summing to 4.8 min.", "Our DFT code, r²SCAN DFPT permittivity and Born charges with their ground state (48 atoms, 16 k-points, further k-points of its own for the field's response): 47 s on 16 vCPUs (AMD EPYC).", "Our DFT code, RPA@r²SCAN dielectric matrix at one q-point with its ground state (48 atoms, 1 k-point, 4,594 empty bands, 100 eV screening cutoff): 8.4 min on 16 vCPUs (Intel Xeon).", "Our DFT code, DD-RSH-CAM single point (48 atoms, 2×2×2 k-mesh): 3.0 min on 32 vCPUs (Intel Xeon).", "Our DFT code, DD-RSH-CAM's screened stand-in single point with band energies (48 atoms, 2×2×2 k-mesh, bands at 2 k-points): 4.5 min on 32 vCPUs (Intel Xeon).", "Its runs, timed or not, include those on the perfect crystal, and any on an element, but not those behind its hull of competing phases."]}}